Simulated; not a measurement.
{"material": "MnSb on ZnO(000-1)", "family": "contacts to zinc oxide and gallium oxide", "design": {"semiconductor": "ZnO", "face": "(000-1)", "contact": "MnSb"}, "method": "Our DFT code. The contact is strained by up to 7% to fit the semiconductor's face, in up to eight orientations. For each, the learned potential PET-MAD searches where the two crystals end and how their outer atoms lie. Cells are ranked by its interface energy plus its energy for straining 1 nm of the contact. The lowest four, of those within 0.4 J/m² of the lowest, are relaxed in r²SCAN with PAW at 480 eV. Each alternates semiconductor and contact, with no vacuum and two interfaces, which are searched separately. Unless the face is polar, its barrier is the mean of the two. The electrostatic potential in the semiconductor's middle places the bulk's HSE06 band edges against r²SCAN's Fermi level, and the result is the mean over the cells. A cell's k-mesh is shifted to leave out the zone's centre and its other high-symmetry points, so that r²SCAN's narrow gap holds the Fermi level back less. VASP supplied the edges' small steps from the k-mesh to the true extrema, and the valence edge's rise by spin–orbit coupling.", "check_against_measurements": {"summary": "This method failed its comparison with measurements on such contacts. Against published electron barriers of 28 contacts on ZnO and β-Ga₂O₃, it was 0.57 eV off (root mean square), and 0.28 eV too low on average. The difference between two contacts was 0.75 eV off, which is worse than the 0.25 eV of predicting none, as it makes barriers vary with the metal far more than measured ones do. Compounds and interface energies are unchecked. That comparison came before the search was made to favour stoichiometric faces, and a rerun of most of its cases was still worse than predicting none. The calculated gaps of ZnO and β-Ga₂O₃ are only 2.50 and 4.19 eV, against a measured 3.35 (as quoted in Allen's thesis, University of Canterbury, 2008) and 4.88 (as quoted by Mock et al., Physical Review B 96, 245205, 2017), so hole barriers are probably too low. So these values are this method's, and aren't known to be a real contact's.", "properties": {}}, "no_result": "2 of its 2 cells gave no result, as their electrons didn't reach self-consistency, their distances or energies were impossible, or their runs were lost.", "run_times": ["structure search with the learned potential PET-MAD, 2 runs (172 to 193 atoms): 632 to 1,534 s each on 16 vCPUs (AMD EPYC)."]}